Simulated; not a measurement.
{"material": "amorphous Lu₀.₆Ta₀.₄O₁.₉ on monolayer WSe₂", "family": "amorphous insulators on monolayer channels", "design": {"channel": "WSe2", "host": "Lu", "guest": "Ta", "share": 0.4, "nitrogen": 0}, "what": "one periodic stack of amorphous Lu₀.₆Ta₀.₄O₁.₉ and monolayer WSe₂, with two interfaces", "formula": "Lu24Ta16W12H8O80Se24", "method": "A stack is periodic, with one perfect trigonal prismatic sheet of 12 formula units between the two faces of a film of the insulator. The film was melted and quenched alone by the learned potential PET-MAD, with every mass set to 25 u, and four hydrogens on each face, which extra anions balance (two H₂O in an oxide). Restraints kept it within 21 Å, the anions apart, and each hydrogen on an anion near its face. That potential, with D3's dispersion, laid the sheet on the film and set the stack's height. Then r²SCAN+rVV10 relaxed its atoms for up to about eight steps at Γ, and r²SCAN at one other k-point lined up the sheet and the film's middle by the potentials at their atoms. The insulator's edges are medians over 6 cells of the glass alone, which PET-MAD quenched and r²SCAN relaxed. They are from PBE0 with 1/ε∞ of exact exchange, in one snapshot of PET-MAD's zero-point and 300 K vibrations. The sheet is cut from the 2H crystal, as r²SCAN+rVV10 relaxes that. Its edges are the free sheet's in HSE06, each moved as spin–orbit coupling moves r²SCAN's. The code is our DFT code, but for the crystal, the spin–orbit shifts and the glass's ε∞, which are VASP's.", "check_against_measurements": {"summary": "This method failed its check, against 20 barriers for holes by photoemission on MoS₂ and WS₂ of one or more layers. A change of insulator was 1.31 eV off (root mean square), where 0.5 was allowed and predicting no change gives 1.28. The values were 1.0 eV off, and the worst, one each of TiO₂ and ZnO, 2.5 eV. Three changes of channel on silica were 0.95 eV off, against 0.57. Six conduction edges by internal photoemission were from 0.4 eV too low to 1.4 eV too high. These figures are from before hydrogen was tethered to the anions in the melt. The channel's gap, which the barrier for electrons subtracts, is unchecked, as are the density, the permittivity and the bonds.", "properties": {}}, "caveats": ["The barriers rest on the dipoles of the film's faces, which the potential and the assumed amount of hydrogen set, and the standard errors leave that out. The potential feels no long-range field, and nothing keeps a film unpolarised. So a stack's barriers are for the film's middle, between faces whose own can differ by 2 eV. An insulator that is grown on a sheet may meet it quite differently, and its screening of the sheet's gap isn't included.", "A stack has a gap if r²SCAN gives it over 0.3 eV at its one k-point. The others are averaged in, and the mean is unsound if they are the majority.", "By our own rule, a cell is partly crystallised if its cations' strongest Bragg peak is over half a perfect crystal's. Glassy ones have 0.15 to 0.4 of it, and some lie between.", "The hybrid's gaps of these glasses can miss those of real films by about 2 eV either way. Silica's is 9.9 eV against a measured 8.9 (Afanas'ev and Stesmans, 2000).", "The quick quench leaves defects in some films, such as molecules of water, or silicon with under four anions."], "this_stack": {"electron_barrier_ev": 1.833, "hole_barrier_ev": 2.348, "r2scan_gap_at_one_k_point_ev": 2.265}, "mean_of_all_stacks": {"electron_barrier_ev": 1.62, "hole_barrier_ev": 2.561, "percent_with_a_gap": 100.0}, "partly_crystallised": false, "strongest_bragg_peak_of_the_cations": 0.195, "closest_pair_across_without_hydrogen": {"atoms": "Se–O", "angstrom": 3.01}, "hydrogens_on_no_anion": 0, "oxygens_with_two_or_more_hydrogens": 0, "quench_ps": 13.8, "structure_from_learned_potential": {"lattice_angstrom": [[11.424, 0.0, 0.0], [-5.712, 9.894, 0.0], [0.0, 0.0, 25.55]], "sites_fractional": [["W", 0.183, 0.692, 0.0671], ["Se", 0.8488, 0.3571, 0.0017], ["Se", 0.8505, 0.3602, 0.1309], ["W", 0.3502, 0.0252, 0.068], ["Se", 0.0171, 0.6914, 0.0011], ["Se", 0.0151, 0.6909, 0.1312], ["W", 0.1842, 0.1923, 0.0668], ["Se", 0.8489, 0.8571, 0.0017], ["Se", 0.8493, 0.8558, 0.1307], ["W", 0.3504, 0.5246, 0.0672], ["Se", 0.0162, 0.1913, 0.0018], ["Se", 0.017, 0.1937, 0.1306], ["W", 0.516, 0.8575, 0.0678], ["Se", 0.1852, 0.5268, 0.0019], ["Se", 0.1826, 0.5246, 0.1318], ["W", 0.516, 0.3579, 0.0672], ["Se", 0.185, 0.0246, 0.0023], ["Se", 0.1815, 0.0251, 0.1318], ["W", 0.6813, 0.6892, 0.0668], ["Se", 0.3505, 0.3584, 0.0017], ["Se", 0.349, 0.3577, 0.1324], ["W", 0.849, 0.0243, 0.0666], ["Se", 0.5162, 0.6916, 0.0024], ["Se", 0.5163, 0.6905, 0.1327], ["W", 0.6826, 0.1914, 0.0673], ["Se", 0.3506, 0.8594, 0.0028], ["Se", 0.3487, 0.8577, 0.133], ["W", 0.8491, 0.5251, 0.0661], ["Se", 0.5163, 0.1907, 0.0026], ["Se", 0.5171, 0.1924, 0.1328], ["W", 0.0168, 0.8574, 0.0664], ["Se", 0.6815, 0.5233, 0.0012], ["Se", 0.6833, 0.5242, 0.132], ["W", 0.017, 0.3599, 0.0662], ["Se", 0.6815, 0.0237, 0.0022], ["Se", 0.6841, 0.0253, 0.1322], ["O", 0.3631, 0.9488, 0.4176], ["O", 0.8135, 0.1428, 0.5113], ["O", 0.0264, 0.4435, 0.8847], ["Lu", 0.7206, 0.2675, 0.5463], ["Ta", 0.5748, 0.2031, 0.8344], ["Lu", 0.6561, 0.5203, 0.3648], ["Lu", 0.6491, 0.4958, 0.4891], ["O", 0.8578, 0.6639, 0.5147], ["O", 0.6926, 0.6802, 0.4228], ["Lu", 0.5489, 0.0042, 0.7445], ["O", 0.8427, 0.6628, 0.8012], ["O", 0.4084, 0.0158, 0.6712], ["O", 0.6305, 0.0839, 0.8217], ["Ta", 0.5296, 0.7632, 0.2963], ["O", 0.0592, 0.6675, 0.6261], ["Ta", 0.6776, 0.9503, 0.5185], ["O", 0.6084, 0.7084, 0.8258], ["O", 0.9037, 0.9508, 0.8178], ["O", 0.1452, 0.2876, 0.4056], ["O", 0.0671, 0.1005, 0.5662], ["Lu", 0.8565, 0.6089, 0.5932], ["O", 0.2641, 0.461, 0.6221], ["Ta", 0.7747, 0.7777, 0.7928], ["Ta", 0.2406, 0.1004, 0.5508], ["O", 0.0504, 0.5923, 0.7841], ["O", 0.531, 0.8482, 0.4731], ["O", 0.0925, 0.7985, 0.4474], ["Lu", 0.32, 0.4152, 0.472], ["O", 0.2649, 0.5515, 0.8354], ["O", 0.3666, 0.7088, 0.2601], ["Lu", 0.1209, 0.5072, 0.5692], ["O", 0.3245, 0.5683, 0.424], ["O", 0.6182, 0.8508, 0.5832], ["Lu", 0.9221, 0.8712, 0.2879], ["O", 0.2985, 0.9252, 0.3163], ["O", 0.1407, 0.9253, 0.5849], ["Ta", 0.9072, 0.4038, 0.2797], ["O", 0.3322, 0.8413, 0.5904], ["O", 0.2385, 0.7542, 0.6985], ["Ta", 0.0774, 0.45, 0.8128], ["Lu", 0.8933, 0.8049, 0.4509], ["Ta", 0.0959, 0.1114, 0.3848], ["O", 0.1355, 0.1302, 0.8914], ["O", 0.077, 0.8427, 0.2477], ["Lu", 0.7603, 0.3126, 0.401], ["Ta", 0.1949, 0.3609, 0.6827], ["Ta", 0.834, 0.489, 0.7789], ["O", 0.5603, 0.6189, 0.6488], ["O", 0.4181, 0.1247, 0.8771], ["O", 0.3363, 0.3291, 0.6956], ["O", 0.0137, 0.564, 0.2447], ["O", 0.6326, 0.2913, 0.4775], ["Lu", 0.5123, 0.0352, 0.3472], ["O", 0.6583, 0.4373, 0.5771], ["Lu", 0.5241, 0.7084, 0.4147], ["Ta", 0.6765, 0.8, 0.6494], ["O", 0.653, 0.3828, 0.7959], ["Lu", 0.0145, 0.1758, 0.5011], ["O", 0.199, 0.1183, 0.7804], ["O", 0.4477, 0.7945, 0.8957], ["O", 0.0264, 0.3755, 0.3185], ["O", 0.5228, 0.6185, 0.3333], ["O", 0.7889, 0.4231, 0.3249], ["Lu", 0.1351, 0.4826, 0.386], ["Lu", 0.47, 0.4396, 0.6032], ["O", 0.4865, 0.4058, 0.4278], ["O", 0.7005, 0.3064, 0.8899], ["O", 0.007, 0.3718, 0.6516], ["O", 0.7728, 0.1403, 0.7248], ["Lu", 0.5305, 0.9751, 0.6194], ["O", 0.0526, 0.1787, 0.6798], ["O", 0.7931, 0.5219, 0.4231], ["O", 0.9142, 0.4594, 0.549], ["Lu", 0.8085, 0.0834, 0.2888], ["O", 0.9708, 0.0666, 0.3312], ["O", 0.7899, 0.6558, 0.3025], ["Ta", 0.074, 0.1161, 0.8228], ["Lu", 0.3459, 0.8623, 0.5017], ["O", 0.7155, 0.8549, 0.2787], ["O", 0.796, 0.8919, 0.5006], ["O", 0.7557, 0.8023, 0.7245], ["O", 0.1452, 0.6873, 0.3565], ["Lu", 0.0657, 0.5641, 0.6973], ["Lu", 0.9847, 0.5863, 0.4755], ["O", 0.3445, 0.0484, 0.5103], ["O", 0.9471, 0.0367, 0.2354], ["O", 0.8327, 0.7786, 0.6252], ["O", 0.0591, 0.2646, 0.81], ["O", 0.2483, 0.2041, 0.4893], ["O", 0.1618, 0.4565, 0.7373], ["O", 0.8797, 0.3557, 0.7981], ["O", 0.8318, 0.0079, 0.6397], ["Lu", 0.4255, 0.1893, 0.4392], ["Ta", 0.8643, 0.1795, 0.6644], ["Ta", 0.4366, 0.7133, 0.8365], ["O", 0.5654, 0.0368, 0.5403], ["Lu", 0.3312, 0.1364, 0.713], ["Lu", 0.0065, 0.9777, 0.6349], ["O", 0.8517, 0.5064, 0.708], ["O", 0.4796, 0.5058, 0.527], ["O", 0.734, 0.1362, 0.3572], ["Ta", 0.2209, 0.852, 0.645], ["O", 0.5768, 0.9809, 0.2714], ["O", 0.5807, 0.8798, 0.6827], ["O", 0.8212, 0.2454, 0.2416], ["O", 0.437, 0.8215, 0.7851], ["O", 0.9976, 0.0258, 0.4435], ["O", 0.5181, 0.8424, 0.3582], ["O", 0.4734, 0.1393, 0.7664], ["O", 0.1826, 0.6573, 0.5109], ["O", 0.1529, 0.9579, 0.6842], ["O", 0.353, 0.2157, 0.6017], ["O", 0.9683, 0.4202, 0.4314], ["O", 0.1423, 0.378, 0.5179], ["Ta", 0.1882, 0.8697, 0.3806], ["O", 0.7285, 0.1799, 0.6225], ["O", 0.0235, 0.8792, 0.3635], ["Lu", 0.1956, 0.738, 0.2723], ["O", 0.5506, 0.2266, 0.3733], ["O", 0.2497, 0.0905, 0.3836], ["H", 0.1299, 0.9226, 0.2268], ["H", 0.8374, 0.6083, 0.2937], ["H", 0.5517, 0.9898, 0.2364], ["H", 0.9115, 0.0078, 0.2008], ["H", 0.3784, 0.0368, 0.893], ["H", 0.7954, 0.3357, 0.8913], ["H", 0.1045, 0.1556, 0.9226], ["H", 0.0913, 0.4832, 0.9129]]}, "structure_after_r2scan": {"lattice_angstrom": [[11.424, 0.0, 0.0], [-5.712, 9.894, 0.0], [0.0, 0.0, 25.55]], "sites_fractional": [["W", 0.2275, 0.7129, 0.0662], ["Se", 0.8915, 0.3785, 0.0014], ["Se", 0.8944, 0.3802, 0.1316], ["W", 0.3944, 0.0466, 0.0676], ["Se", 0.0606, 0.7125, 0.0007], ["Se", 0.0612, 0.7127, 0.1316], ["W", 0.2281, 0.2126, 0.0665], ["Se", 0.8931, 0.878, 0.0014], ["Se", 0.8938, 0.8775, 0.132], ["W", 0.3933, 0.5453, 0.0664], ["Se", 0.0596, 0.2117, 0.0017], ["Se", 0.061, 0.2141, 0.1311], ["W", 0.5603, 0.8787, 0.0669], ["Se", 0.2274, 0.5467, 0.0006], ["Se", 0.2265, 0.5458, 0.1317], ["W", 0.5608, 0.3791, 0.067], ["Se", 0.2288, 0.0456, 0.0017], ["Se", 0.2263, 0.0458, 0.1325], ["W", 0.7268, 0.7116, 0.0671], ["Se", 0.3946, 0.3789, 0.001], ["Se", 0.3936, 0.3792, 0.1321], ["W", 0.8926, 0.0442, 0.0669], ["Se", 0.5612, 0.7124, 0.0016], ["Se", 0.5593, 0.7111, 0.1323], ["W", 0.7271, 0.2118, 0.0673], ["Se", 0.3949, 0.8816, 0.0017], ["Se", 0.3933, 0.8787, 0.1324], ["W", 0.8939, 0.5462, 0.0665], ["Se", 0.5607, 0.2121, 0.002], ["Se", 0.5615, 0.2131, 0.133], ["W", 0.0609, 0.8789, 0.0665], ["Se", 0.7265, 0.5455, 0.0013], ["Se", 0.7277, 0.5456, 0.1325], ["W", 0.0602, 0.3805, 0.0661], ["Se", 0.7264, 0.045, 0.0014], ["Se", 0.7272, 0.0449, 0.1326], ["O", 0.3499, 0.945, 0.4167], ["O", 0.797, 0.1319, 0.5115], ["O", 0.0226, 0.4414, 0.8845], ["Lu", 0.7075, 0.2582, 0.5463], ["Ta", 0.564, 0.2165, 0.8281], ["Lu", 0.6315, 0.5013, 0.3639], ["Lu", 0.6326, 0.4847, 0.4886], ["O", 0.8413, 0.6583, 0.5138], ["O", 0.6679, 0.6538, 0.4218], ["Lu", 0.5321, 0.996, 0.7466], ["O", 0.829, 0.6509, 0.8051], ["O", 0.3975, 0.0101, 0.6707], ["O", 0.6201, 0.0966, 0.8229], ["Ta", 0.519, 0.7552, 0.2968], ["O", 0.0451, 0.6616, 0.6277], ["Ta", 0.6499, 0.9399, 0.5152], ["O", 0.5993, 0.7033, 0.8262], ["O", 0.8949, 0.9409, 0.8146], ["O", 0.1119, 0.2648, 0.4106], ["O", 0.0443, 0.0887, 0.5631], ["Lu", 0.8428, 0.6036, 0.593], ["O", 0.2515, 0.4571, 0.6212], ["Ta", 0.7641, 0.7667, 0.7922], ["Ta", 0.2202, 0.0928, 0.5498], ["O", 0.0447, 0.5871, 0.7878], ["O", 0.4872, 0.8315, 0.4766], ["O", 0.0876, 0.7883, 0.4486], ["Lu", 0.3085, 0.411, 0.473], ["O", 0.2611, 0.5391, 0.8337], ["O", 0.3552, 0.7011, 0.2615], ["Lu", 0.1064, 0.4984, 0.5712], ["O", 0.3163, 0.5598, 0.4218], ["O", 0.6195, 0.8514, 0.5808], ["Lu", 0.9043, 0.8611, 0.2898], ["O", 0.2858, 0.9162, 0.3162], ["O", 0.1245, 0.9171, 0.5846], ["Ta", 0.8964, 0.3957, 0.2795], ["O", 0.3171, 0.8344, 0.5897], ["O", 0.229, 0.7504, 0.6988], ["Ta", 0.0731, 0.4433, 0.8117], ["Lu", 0.8697, 0.7864, 0.446], ["Ta", 0.0684, 0.0888, 0.3889], ["O", 0.1381, 0.1083, 0.8882], ["O", 0.0655, 0.836, 0.2518], ["Lu", 0.7464, 0.3058, 0.401], ["Ta", 0.1847, 0.3581, 0.6821], ["Ta", 0.8226, 0.4789, 0.7825], ["O", 0.5452, 0.6128, 0.6461], ["O", 0.4312, 0.1762, 0.8812], ["O", 0.3294, 0.3293, 0.6936], ["O", 0.0015, 0.556, 0.2441], ["O", 0.6182, 0.2818, 0.4774], ["Lu", 0.4987, 0.028, 0.3469], ["O", 0.6443, 0.4294, 0.5777], ["Lu", 0.5184, 0.7115, 0.4182], ["Ta", 0.6645, 0.7927, 0.6503], ["O", 0.6339, 0.3704, 0.7777], ["Lu", 0.9995, 0.1754, 0.4976], ["O", 0.1827, 0.1112, 0.7749], ["O", 0.4354, 0.762, 0.9032], ["O", 0.0171, 0.3691, 0.3184], ["O", 0.5122, 0.6111, 0.333], ["O", 0.7773, 0.4139, 0.3244], ["Lu", 0.1213, 0.471, 0.3867], ["Lu", 0.4561, 0.4296, 0.6037], ["O", 0.4676, 0.3918, 0.4289], ["O", 0.7272, 0.3699, 0.8661], ["O", 0.9945, 0.3687, 0.6544], ["O", 0.7538, 0.1296, 0.7253], ["Lu", 0.5172, 0.9663, 0.6188], ["O", 0.043, 0.1755, 0.6776], ["O", 0.7806, 0.5133, 0.4227], ["O", 0.8988, 0.4529, 0.5499], ["Lu", 0.7922, 0.0743, 0.2888], ["O", 0.9244, 0.0324, 0.3426], ["O", 0.7759, 0.6472, 0.3055], ["Ta", 0.0652, 0.1057, 0.8219], ["Lu", 0.3117, 0.848, 0.5005], ["O", 0.7027, 0.8476, 0.2752], ["O", 0.74, 0.871, 0.4764], ["O", 0.7377, 0.7846, 0.7234], ["O", 0.1338, 0.6785, 0.3571], ["Lu", 0.0547, 0.5607, 0.7009], ["Lu", 0.9676, 0.575, 0.476], ["O", 0.3253, 0.041, 0.5102], ["O", 0.9587, 0.05, 0.2463], ["O", 0.8209, 0.7742, 0.6243], ["O", 0.0504, 0.2557, 0.8119], ["O", 0.238, 0.2019, 0.4893], ["O", 0.1574, 0.4551, 0.7375], ["O", 0.8806, 0.348, 0.7896], ["O", 0.8184, 0.9995, 0.645], ["Lu", 0.4078, 0.1793, 0.4391], ["Ta", 0.8506, 0.1733, 0.6663], ["Ta", 0.4292, 0.7036, 0.8395], ["O", 0.5499, 0.0326, 0.5397], ["Lu", 0.3184, 0.1324, 0.7097], ["Lu", 0.9942, 0.9743, 0.6345], ["O", 0.8501, 0.5153, 0.7125], ["O", 0.4663, 0.499, 0.5277], ["O", 0.7204, 0.1321, 0.3567], ["Ta", 0.2063, 0.8445, 0.6448], ["O", 0.5629, 0.976, 0.2713], ["O", 0.5636, 0.8697, 0.6827], ["O", 0.8124, 0.2385, 0.2408], ["O", 0.4298, 0.8249, 0.7936], ["O", 0.9929, 0.0077, 0.4517], ["O", 0.5158, 0.8411, 0.3589], ["O", 0.447, 0.1243, 0.7679], ["O", 0.1625, 0.6423, 0.5121], ["O", 0.1398, 0.9512, 0.6832], ["O", 0.3298, 0.205, 0.6024], ["O", 0.954, 0.4084, 0.4328], ["O", 0.1295, 0.3723, 0.5195], ["Ta", 0.1757, 0.8616, 0.3804], ["O", 0.7164, 0.1707, 0.6223], ["O", 0.0042, 0.8654, 0.3668], ["Lu", 0.1823, 0.727, 0.273], ["O", 0.5358, 0.2212, 0.3729], ["O", 0.2285, 0.0779, 0.3832], ["H", 0.1341, 0.927, 0.2421], ["H", 0.8271, 0.6021, 0.299], ["H", 0.5268, 0.9781, 0.2376], ["H", 0.9843, 0.0758, 0.2105], ["H", 0.3475, 0.0939, 0.8899], ["H", 0.7984, 0.3598, 0.8833], ["H", 0.117, 0.1345, 0.9215], ["H", 0.0933, 0.4815, 0.9106]]}, "definitions": "The barrier for holes is the channel's valence edge less the insulator's, and that for electrons is the insulator's conduction edge less the channel's. By our own rule, the glass's valence edge passes over one filled level for every 20 anions, which in oxides usually puts it 0.2 to 0.7 eV under the highest, and with nitrogen can put it further. Its conduction edge passes over up to as many empty levels that are spread over fewer than ten atoms.", "run_times": ["r²SCAN and HSE06 on the channel in our DFT code, 2 runs (3 to 12 atoms): 24 to 45 s each on 16 vCPUs (AMD EPYC, Intel Xeon).", "melt, quench and vibrations of the glass with PET-MAD, 6 runs (99 atoms): 1,550 to 3,095 s each on 4 vCPUs (AMD EPYC).", "r²SCAN relaxation of the glass in our DFT code, 6 runs (99 atoms): 196 to 558 s each on 16 vCPUs (AMD EPYC, Intel Xeon).", "levels of the glass in our DFT code, once with HSE06 and twice with dielectric-dependent PBE0, 6 runs (99 atoms): 344 to 641 s each on 16 vCPUs (AMD EPYC).", "melt and quench of the film with PET-MAD, 16 runs (128 atoms): 2,063 to 2,522 s each on 4 vCPUs (AMD EPYC).", "relaxation of the sheet on the film with PET-MAD and D3, 16 runs (164 atoms): 469 to 928 s each on 4 vCPUs (AMD EPYC).", "r²SCAN+rVV10 relaxation of the stack in our DFT code, 16 runs (164 atoms): 103 to 261 s each on 16 vCPUs (AMD EPYC)."]}